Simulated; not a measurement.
{"formula": "NaCaMn3Si5O14(OH)", "space_group": "P-1", "property": "Bader charges", "method": {"name": "r²SCAN+U (U = 1.7 eV on Mn), with Bader's analysis of the density", "program": "our DFT code", "known_error": "In our tests on over 100 crystals, our DFT code's and VASP's mean charges of an element differed by 0.01 e in the median, and by about 0.3 e at most, in perchlorates, where our DFT code's match a calculation with all the electrons."}, "notes": ["Sites are numbered by element in the order of the structure's list, and are given only where an element's atoms differ by 0.05 e or more.", "A Bader charge is not an oxidation state: in a salt it's usually smaller, and in an alloy it also counts how the atoms share the space.", "Our own script averages the atoms' charges, and gives any maximum of the density on a bond between two like atoms of a non-metal or metalloid to those atoms.", "The remaining notes are on the crystal's structure and ground state.", "In our tests on oxides of divalent Mn or Ni, the gap in r²SCAN with a U was mostly too narrow, by up to 1.8 eV.", "r²SCAN+U can choose the wrong magnetic order, or give one to a crystal that really has none."], "structure": {"cell": {"a": 6.778, "b": 7.702, "c": 11.708, "alpha": 106.85, "beta": 92.27, "gamma": 94.14}, "sites": [["Na", "2i", 0.1278, 0.3237, 0.3518], ["Ca", "2i", 0.2182, 0.7724, 0.9739], ["Mn", "2i", 0.3266, 0.9623, 0.2657], ["Mn", "2i", 0.3783, 0.1961, 0.5608], ["Mn", "2i", 0.437, 0.405, 0.8503], ["H", "2i", 0.0372, 0.0886, 0.4228], ["Si", "2i", 0.0752, 0.5455, 0.171], ["Si", "2i", 0.1447, 0.7339, 0.4422], ["Si", "2i", 0.1923, 0.0048, 0.7768], ["Si", "2i", 0.2856, 0.1969, 0.0505], ["Si", "2i", 0.3771, 0.6571, 0.6465], ["O", "2i", 0.0194, 0.0095, 0.292], ["O", "2i", 0.0608, 0.1799, 0.5076], ["O", "2i", 0.0732, 0.5843, 0.3165], ["O", "2i", 0.1213, 0.3252, 0.1269], ["O", "2i", 0.1408, 0.4562, 0.8876], ["O", "2i", 0.1641, 0.0753, 0.9222], ["O", "2i", 0.2118, 0.6135, 0.5302], ["O", "2i", 0.2523, 0.6788, 0.1475], ["O", "2i", 0.2613, 0.7939, 0.7576], ["O", "2i", 0.3188, 0.8827, 0.4356], ["O", "2i", 0.3394, 0.0449, 0.1114], ["O", "2i", 0.3644, 0.1253, 0.7348], ["O", "2i", 0.4192, 0.4728, 0.6774], ["O", "2i", 0.4306, 0.2324, 0.3843], ["O", "2i", 0.4677, 0.3262, 0.0291]], "relaxed_in": "r²SCAN+U (U = 1.7 eV on Mn)", "starting_structure": "a calculated one from the Materials Project"}, "values": {"mean_charges_e": {"Na": 0.89, "Ca": 1.64, "Mn": 1.58, "H": 0.65, "Si": 3.32, "O": -1.63}, "charges_of_unlike_sites_e": {"O1": -1.59, "O2": -1.53, "O3": -1.7, "O4": -1.7, "O5": -1.61, "O6": -1.7, "O7": -1.7, "O8": -1.61, "O9": -1.7, "O10": -1.61, "O11": -1.61, "O12": -1.61, "O13": -1.61, "O14": -1.62, "O15": -1.61}, "mean_basin_volumes_Å3": {"Na": 7.8, "Ca": 11.7, "Mn": 10.2, "H": 1.1, "Si": 2.8, "O": 15.1}}, "ground_state": {"method": "r²SCAN+U", "program": "our DFT code", "energy_above_hull_meV_per_atom": 0, "magnetic_order": "antiferromagnetic"}, "run_times": {"this_property": ["Our DFT code, r²SCAN+U single point with Bader charges (104 atoms, 45 k-points, spin-polarised): 4.6 min on 32 vCPUs (AMD EPYC)."]}}